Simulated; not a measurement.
{"formula": "Na2UNpN4", "space_group": "P2/m", "property": "a calculation that gave no result", "of": {"calculation": "harmonic phonons", "settings": {"functional": "r2SCAN", "listed": true}}, "method": {"name": "harmonic phonons, for the crystal as relaxed in r²SCAN", "program": "dft"}, "notes": ["The remaining notes are on the crystal's structure and ground state.", "A partly filled 5f shell has several states in r²SCAN, and a calculation can end in one that is up to 0.1 eV per atom above the lowest, with another gap and another ranking of the magnetic orders. In our tests against measurement, r²SCAN bound U₂N₃ too strongly, by 0.12 to 0.15 eV per atom, though it had UN's formation energy right.", "The ground state's moments on uranium and neptunium are the spins alone, without the orbital moments that spin–orbit coupling brings. The real moments on uranium and neptunium, and their order, may be quite different, or they may vanish.", "r²SCAN puts the filled 5f levels of uranium and neptunium too high and the empty ones too low, so the real gap may be much wider than r²SCAN's.", "With spin–orbit coupling a gap in r²SCAN is usually too narrow, so it needn't be nearer the real one than the gap without.", "r²SCAN can choose the wrong magnetic order, or give one to a crystal that really has none."], "structure": {"cell": {"a": 5.975, "b": 3.487, "c": 6.119, "beta": 110.55}, "sites": [["Na", "1a", 0, 0, 0], ["Na", "1f", 0, 0.5, 0.5], ["U", "1e", 0.5, 0.5, 0], ["Np", "1g", 0.5, 0, 0.5], ["N", "2m", 0.3136, 0, 0.7825], ["N", "2n", 0.3204, 0.5, 0.264]], "relaxed_in": "r²SCAN", "starting_structure": "a calculated one from the Alexandria database"}, "ground_state": {"method": "r²SCAN", "program": "dft", "energy_above_hull_meV_per_atom": 1, "magnetic_order": "antiferromagnetic"}, "notes_on_the_results": {"notes": ["It was stopped before it finished."]}, "run_times": {"this_calculation": ["r²SCAN single point, 100 runs (spin-polarised): from 5.0 min (16 atoms, 384 k-points) to 51 min (32 atoms, 192 k-points) on 16 vCPUs, summing to 29 h.", "r²SCAN single point, 12 runs (spin-polarised): from 7.5 min (16 atoms, 384 k-points) to 43 min (32 atoms, 192 k-points) on 32 vCPUs (Intel Xeon), summing to 4.5 h.", "r²SCAN single point, with its SCF unconverged, 60 runs (spin-polarised): from 9.5 min (16 atoms, 384 k-points) to 84 min (32 atoms, 192 k-points) on 16 vCPUs, summing to 33 h.", "Together these used 1140 vCPU-hours."]}}